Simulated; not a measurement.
{"formula": "Sr3MgGe2", "space_group": "Ibam", "property": "surface energy and band edges", "of": {"face": "(0 1 0)", "termination": "Sr, with Ge at 1.10 Å beneath it as cut"}, "method": {"name": "r²SCAN on a slab, with HSE06 for the band edges that are marked so", "program": "dft", "known_error": "In our tests on ten faces, ionisation energies were on average 0.4 eV off in HSE06 and 0.8 in r²SCAN, and up to 1.1 and 1.7 too low (MgO), and seven faces' affinities 0.3 and 0.4 eV off on average, and up to 0.9 and 1.2; the surface energy is untested."}, "notes": ["The cut breaks 7.8 Sr–Ge (3.15 Å) bonds per nm², besides 7.8 Sr–Sr (4.07 Å) contacts, for the two new faces together.", "The slab is bare and stoichiometric. A learned potential (PET-OMat) chose its cut and starting positions, from which r²SCAN relaxed it, with its middle held. A reconstruction may have been missed."], "structure": {"cell": {"a": 7.493, "b": 14.792, "c": 6.805}, "sites": [["Sr", "4a", 0, 0, 0.25], ["Sr", "8j", 0.1779, 0.3161, 0], ["Mg", "4b", 0.5, 0, 0.25], ["Ge", "8j", 0.2195, 0.6097, 0]], "relaxed_in": "r²SCAN", "starting_structure": "a calculated one from the Alexandria database", "slab": {"atoms": 36, "thickness_A": 22.2, "surface_cell": {"a": 6.81, "b": 7.49, "gamma": 90.0}}}, "values": {"surface_energy_J_per_m2": 0.58, "ionisation_energy_eV": 2.42, "electron_affinity_eV": 1.72, "ionisation_energy_hse06_eV": 2.62, "electron_affinity_hse06_eV": 1.75, "gap_at_face_eV": 0.71, "tensile_surface_stress_averaged_over_directions_N_per_m": 0.8, "outer_atoms_move_out_from_slab_middle_A": {"Sr": -0.13}}, "ground_state": {"method": "r²SCAN", "program": "dft", "energy_above_hull_meV_per_atom": 70, "magnetic_order": "none"}, "notes_on_the_results": {"notes": ["The remaining notes are on the crystal's structure and ground state.", "At its size, the gap in r²SCAN is typically 20 to 40% too narrow, by our tests, and can be under half the real one."]}, "run_times": {"this_property": ["The learned potential PET-OMat, first guess at the structure, which DFT may not use (12 atoms): 9 s on 4 vCPUs (AMD EPYC).", "The learned potential PET-OMat, screening and relaxations of candidate slabs, 3 runs (at most 128 atoms): from 64 s (1 face) to 5.9 min (12 faces) on 16 vCPUs (AMD EPYC), summing to 8.6 min.", "r²SCAN relaxation in a fixed cell, 8 runs (cell with vacuum): from 14 s (24 atoms, 9 k-points, 4 steps) to 70 s (36 atoms, 9 k-points, 5 steps) on 16 vCPUs, summing to 6.1 min.", "r²SCAN single point, 6 runs: from 43 s (12 atoms, 100 k-points) to 1.9 min (24 atoms, 20 k-points, cell with vacuum) on 4 vCPUs (Intel Xeon), summing to 7.1 min.", "r²SCAN single point, 9 runs (cell with vacuum): from 10 s (36 atoms, 4 k-points) to 52 s (60 atoms, 12 k-points) on 16 vCPUs, summing to 3.4 min.", "r²SCAN single point with band energies, 4 runs (cell with vacuum): from 37 s (36 atoms, 20 k-points, bands at 16 k-points) to 3.2 min (60 atoms, 12 k-points, bands at 17 k-points) on 16 vCPUs, summing to 7.9 min.", "r²SCAN single point with band energies, 2 runs (12 atoms, 48 k-points, bands at 1 k-point): 12 to 31 s each on 4 vCPUs (Intel Xeon).", "HSE06 single point with band energies (12 atoms, 48 k-points, bands at 6 k-points): 54 s on 16 vCPUs (Intel Xeon).", "HSE06 single point, 4 runs (cell with vacuum): from 37 s (24 atoms, 9 k-points) to 76 s (36 atoms, 4 k-points) on 16 vCPUs, summing to 3.4 min.", "Together these used 8.6 vCPU-hours.", "These runs were for 4 cuts of its faces together."]}}